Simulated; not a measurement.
{"formula": "CaCoH3", "space_group": "Pm-3m", "property": "altermagnetism and spin splitting", "method": {"name": "r²SCAN", "program": "dft", "known_error": "Its classing of a given order agreed with a second analysis for all 137 antiferromagnets in our tests, so it is as sure as the calculated order and structure."}, "notes": ["In the calculated order, spins are opposed in all of the Co–Co pairs at 3.52 Å and in none at 4.98 Å. The real crystal's pattern can be another.", "The remaining notes are on the crystal's structure and ground state.", "r²SCAN can choose the wrong magnetic order, or give one to a crystal that really has none.", "r²SCAN puts the magnetic metals Cr, Fe and Co too low in energy beside many of their compounds, so this crystal's energy above the hull may be too high."], "caution": "The crystal's structure or ground state is in some doubt; see the notes after the results.", "values": {"is_altermagnet": false, "largest_spin_moment_within_a_sphere_μB": 1.4}, "structure": {"cell": {"a": 3.523}, "sites": [["Ca", "1a", 0, 0, 0], ["Co", "1b", 0.5, 0.5, 0.5], ["H", "3c", 0, 0.5, 0.5]], "relaxed_in": "r²SCAN", "starting_structure": "a calculated one from the Open Quantum Materials Database"}, "ground_state": {"method": "r²SCAN", "program": "dft", "energy_above_hull_meV_per_atom": 5, "magnetic_order": "antiferromagnetic"}, "notes_on_the_results": {"notes": ["It isn't an altermagnet, since a translation takes one spin's atoms to the other's, which makes the two spins' bands the same at every k-point. None of the orders that were searched is one.", "The remaining notes are on the crystal's structure and ground state.", "Without a U, the gap in r²SCAN of a compound with moments on an open d shell can be several times too narrow."]}}